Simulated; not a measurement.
{"formula": "La2RhAu3Sn4", "space_group": "P-4m2", "property": "relaxed structure and formation energy", "method": {"name": "r²SCAN", "program": "our DFT code", "known_error": "On alloys and other crystals with few anions or none in our tests, it missed measured formation enthalpies by 0.05 eV per atom and volumes by 1.5% on average. Its competing phases and elements may have used any of our builds. Put on one zero, their energies agreed within 0.13 meV per atom in nine of ten, but about one magnetic run in fifty ended in another state."}, "notes": ["A learned potential took the relaxation's first steps, and DFT finished it. No distortion of lower symmetry was looked for, except any that an order of spins or orbitals brings, so the crystal may be unstable against one.", "The values with spin–orbit coupling rest on a further run, with no atom moved. All the others leave it out. In our tests on six compounds, our DFT code and VASP differed by 0.01 eV per atom on average in the coupling's effect on the formation energy.", "The hull is built from a list of measured and predicted phases of these elements, in the same method. Most of those were relaxed by a learned potential and then loosely by DFT, which in a few left the potential's cell as it was.", "In our tests the cohesive energies of 22 transition metals missed by 0.4 eV per atom on average, and a compound carries its elements' errors in proportion.", "The states at the Fermi level are averaged over about 0.1 eV.", "A label such as Au1 counts that element's sites, in the structure's order.", "The formation energy is relative to double hcp La, fcc Rh, fcc Au and grey Sn.", "Our list of phases has no other structure of this formula, so none was compared.", "r²SCAN puts grey tin, the reference for Sn, about 0.1 eV per atom too far below white tin, the metal (against the real difference in Mehl et al., arXiv:2010.07168). So a metal's formation energy can be about 0.1 eV too high for each Sn atom, as our fit to measured intermetallics also finds, with a wide scatter. That changes its energy above the hull only where elemental Sn is a competing phase."], "structure": {"cell": {"a": 4.621, "c": 11.183}, "sites": [["La", "2g", 0, 0.5, 0.2318], ["Rh", "1a", 0, 0, 0], ["Au", "1b", 0.5, 0.5, 0], ["Au", "2g", 0, 0.5, 0.6409], ["Sn", "1c", 0.5, 0.5, 0.5], ["Sn", "1d", 0, 0, 0.5], ["Sn", "2g", 0, 0.5, 0.8783]], "relaxed_in": "r²SCAN", "before_relaxation": {"source": "a calculated one from the Alexandria database", "space_group": "P-4m2", "cell": {"a": 4.627, "c": 11.377}, "sites": [["La", "2g", 0, 0.5, 0.2306], ["Rh", "1a", 0, 0, 0], ["Au", "1b", 0.5, 0.5, 0], ["Au", "2g", 0, 0.5, 0.643], ["Sn", "1c", 0.5, 0.5, 0.5], ["Sn", "1d", 0, 0, 0.5], ["Sn", "2g", 0, 0.5, 0.8774]]}}, "values": {"formation_energy_eV_per_atom": -0.671, "energy_above_hull_meV_per_atom": 53, "cohesive_energy_eV_per_atom": 4.33, "band_gap_eV": 0.0, "states_at_fermi_level_per_eV_per_atom": 0.51, "unenhanced_sommerfeld_coefficient_mJ_per_K2_per_mol_of_atoms": 1.21, "density_g_per_cm3": 10.06, "volume_Å3_per_atom": 23.88, "magnetic_order": "none", "formation_energy_with_spin_orbit_eV_per_atom": -0.685, "band_gap_with_spin_orbit_eV": 0.0, "states_at_fermi_level_with_spin_orbit_per_eV_per_atom": 0.51, "dimensions_of_bonding": 3, "is_polar": false, "nearest_neighbours_Å": {"Au–Sn": 2.65, "Rh–Sn": 2.68, "La–Rh": 3.47}, "neighbours": {"La": "2 Rh at 3.47 Å, 6 Au (2 at 3.47 and 4 at 3.56 Å) and 8 Sn (4 at 3.49 and 4 at 3.79 Å) [1 more Sn at 3.95 Å]", "Rh": "4 Sn at 2.68 Å, 4 Au at 3.27 Å and 4 La at 3.47 Å", "Au1": "4 Sn at 2.68 Å, 4 Rh at 3.27 Å and 4 La at 3.47 Å", "Au2": "5 Sn (1 at 2.65 and 4 at 2.80 Å) and 4 La at 3.56 Å", "Sn1 and Sn2": "4 Au at 2.80 Å, 4 Sn at 3.27 Å and 4 La at 3.79 Å [distorted cuboctahedron]", "Sn3": "3 Au (1 at 2.65 and 2 at 2.68 Å), 2 Rh at 2.68 Å and 4 La at 3.49 Å [1 more La at 3.95 Å]"}, "lowest_mixture_of_other_formulas": [{"formula": "LaAu2Sn2", "space_group": "P2_1/m", "share_of_atoms": 0.444, "formation_energy_eV_per_atom": -0.669, "structure_is_from": "our own calculations"}, {"formula": "LaRh4Sn6", "space_group": "I-42m", "share_of_atoms": 0.275, "formation_energy_eV_per_atom": -0.633, "structure_is_from": "OQMD"}, {"formula": "LaAuSn", "space_group": "P6_3mc", "share_of_atoms": 0.218, "formation_energy_eV_per_atom": -0.956, "structure_is_from": "the Materials Project"}, {"formula": "La14Au51", "space_group": "P-6", "share_of_atoms": 0.064, "formation_energy_eV_per_atom": -0.712, "structure_is_from": "the Materials Project"}], "energy_above_that_mixture_meV_per_atom": 53}, "notes_on_the_results": {"notes": ["No lower state came from starting with parallel or opposed spins."]}, "run_times": {"relaxation_and_ground_state": ["The learned potential PET-MAD, first guess at the structure, which DFT may not use (10 atoms): 14 s on 4 vCPUs (Intel Xeon).", "Our DFT code, r²SCAN single point, 8 runs: from 8 s (10 atoms, 128 k-points, light settings) to 57 s (20 atoms, 64 k-points, spin-polarised, light settings) on 4 vCPUs, summing to 3.0 min.", "Our DFT code, r²SCAN single point (20 atoms, 64 k-points, spin-polarised, light settings): 30 s on 16 vCPUs (Intel Xeon).", "Our DFT code, r²SCAN relaxation, 2 runs (10 atoms): 16 s (192 k-points, 5 steps) and 35 s (384 k-points, 4 steps) on 16 vCPUs (Intel Xeon).", "Our DFT code, r²SCAN single point with band energies (10 atoms, 196 k-points, bands at 93 k-points): 14 s on 16 vCPUs (Intel Xeon).", "Our DFT code, r²SCAN single point with density of states (10 atoms, 147 k-points, 1,176-point k-mesh for the density of states): 15 s on 16 vCPUs (Intel Xeon).", "Our DFT code, r²SCAN+SOC single point with density of states (10 atoms, 147 k-points, 1,176-point k-mesh for the density of states): 79 s on 16 vCPUs (Intel Xeon).", "Together these used 64 vCPU-minutes."]}}